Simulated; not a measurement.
{"formula": "Fe2Pd6Ga", "space_group": "Fmmm", "property": "orbital make-up of the electronic states", "method": {"name": "r²SCAN, with Löwdin's projections of the states", "program": "our DFT code", "known_error": "In our tests on 61 crystals, our DFT code and VASP agreed within 0.05 eV on a centre and 1 point on a share nine times in ten, but another choice of orbitals often changes a share by 10 to 60% of itself, and typically moves a centre by 0.1 eV, or by 0.3 for an early metal's d and 0.7 for a metal's p."}, "notes": ["Our DFT code projects the states on free atoms' orbitals, made orthogonal by Löwdin's method, and our own script averages over energy, so counts and shares are approximate.", "A shell's centre is the mean energy of the middle 80% of its filled states, over all its element's atoms, and its marks are the means around their 10% and 90% points. Its count includes its share of the bonds, so a formally empty shell has one too.", "Energies are from the Fermi level, and states are counted down to −12 eV, or −17 for Ga 4s and Ga 4p. A shell may have gaps between its marks, so its centre is a mean and needn't be a level. Weight in a distant band can pull a mark far out, and the centre too.", "Densities of states are of both spins, and are converged to about 5%, except beside narrow peaks and in dips. Those at the Fermi level are averaged over about 0.1 eV, so beside a steep edge they take in its tail.", "The rest of the states lies in shells that aren't named, such as most elements' outer s, or in no orbital, as between the atoms. Most metals' empty p shells aren't projected on, so their neighbours' counts and shares take in part of that weight.", "The remaining notes are on the crystal's structure and ground state.", "r²SCAN puts the magnetic metals Cr, Fe and Co too low in energy beside many of their compounds, so one that has been made can seem unstable, most of all where that element is among its competing phases.", "r²SCAN can give a metal moments that are too large, or that the real one lacks, and can choose the wrong order."], "caution": "The crystal's structure or ground state is in some doubt; see the notes after the results.", "structure": {"cell": {"a": 4.141, "b": 10.053, "c": 12.447}, "sites": [["Fe", "8i", 0, 0, 0.333], ["Pd", "8h", 0, 0.3472, 0], ["Pd", "16m", 0, 0.1529, 0.167], ["Ga", "4a", 0, 0, 0]], "relaxed_in": "r²SCAN", "starting_structure": "a calculated one from the Alexandria database"}, "values": {"filled_shells": {"Fe 3d": {"electrons_per_atom": 6.4, "centre_eV": -3.95, "lower_mark_eV": -5.6, "upper_mark_eV": -1.2}, "Pd 4d": {"electrons_per_atom": 9.3, "centre_eV": -3.1, "lower_mark_eV": -5.1, "upper_mark_eV": -1.3}, "Ga 4s": {"electrons_per_atom": 1.2, "centre_eV": -7.42, "lower_mark_eV": -9.0, "upper_mark_eV": -1.7}, "Ga 4p": {"electrons_per_atom": 2.3, "centre_eV": -4.19, "lower_mark_eV": -6.2, "upper_mark_eV": -0.9}}, "states_at_the_fermi_level_per_eV_per_atom": 0.49, "mean_states_per_eV_per_atom_in_ranges_from_the_fermi_level": {"−1.5 to 0 eV": 0.8, "−0.3 to 0 eV": 0.53, "0 to 0.3 eV": 0.55, "0 to 1.5 eV": 0.73}, "shares_at_the_fermi_level_percent": {"Pd 4d": 36, "Fe 3d": 36, "Ga 4p": 7, "Ga 4s": 2, "the rest": 19}, "states_at_the_fermi_level_per_eV_per_atom_of_its_element": {"Fe 3d": 0.78, "Pd 4d": 0.26, "Ga 4s": 0.069, "Ga 4p": 0.31}}, "ground_state": {"method": "r²SCAN", "program": "our DFT code", "energy_above_hull_meV_per_atom": 25, "magnetic_order": "ferromagnetic", "kind_of_order_is_decided_in_this_method": false}, "notes_on_the_results": {"notes": ["Within 1.5 eV of the Fermi level the density of states, per eV and atom and averaged over about 0.1 eV, is highest (1.67) at −1.40 eV. Within 1.5 eV of the Fermi level it is lowest (0.40) at −0.60 eV.", "The remaining notes are on the crystal's structure and ground state.", "The magnetic order is undecided, since the lowest states are too close to rank with confidence."]}, "run_times": {"this_property": ["Our DFT code, r²SCAN single point with density of states (9 atoms, 10×10×10 k-mesh, 18×18×18 k-mesh for the density of states, spin-polarised): 1.9 min on 16 vCPUs (AMD EPYC)."]}}